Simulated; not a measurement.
{"formula": "PdInTe4", "space_group": "C2/m", "property": "relaxed structure and formation energy", "method": {"name": "r²SCAN+rVV10", "program": "dft", "known_error": "On layered crystals in our tests, it missed measured formation enthalpies by 0.08 eV per atom and volumes by 1.9% on average. Its competing phases and elements may have used any of our builds. Put on one zero, their energies agreed within 0.13 meV per atom in nine of ten, but about one magnetic run in fifty ended in another state."}, "notes": ["A learned potential took the relaxation's first steps, and DFT finished it. No distortion of lower symmetry was looked for, except any that an order of spins or orbitals brings, so the crystal may be unstable against one.", "The values with spin–orbit coupling rest on a further run, with no atom moved. All the others leave it out.", "The hull is built from a list of measured and predicted phases of these elements, in the same method. Most of those were relaxed by a learned potential and then loosely by DFT, which in a few left the potential's cell as it was.", "In our tests the cohesive energies of 22 transition metals missed by 0.4 eV per atom on average, and a compound carries its elements' errors in proportion.", "The states at the Fermi level are averaged over about 0.1 eV.", "A label such as Te1 counts that element's sites, in the structure's order.", "The formation energy is relative to fcc Pd (ferromagnetic in r²SCAN+rVV10, unlike the real metal; the moments lower that metal by about 10 meV per Pd atom), fcc In and trigonal Te.", "Our list of phases has no other structure of this formula, so none was compared."], "structure": {"cell": {"a": 12.838, "b": 4.161, "c": 7.293, "beta": 122.68}, "sites": [["Pd", "2a", 0, 0, 0], ["In", "2d", 0, 0.5, 0.5], ["Te", "4i", 0.1415, 0, 0.8241], ["Te", "4i", 0.3649, 0, 0.7277]], "relaxed_in": "r²SCAN+rVV10", "before_relaxation": {"source": "a calculated one from the Alexandria database", "space_group": "C2/m", "cell": {"a": 12.948, "b": 4.231, "c": 7.373, "beta": 123.33}, "sites": [["Pd", "2a", 0, 0, 0], ["In", "2d", 0, 0.5, 0.5], ["Te", "4i", 0.1424, 0, 0.8283], ["Te", "4i", 0.3645, 0, 0.7279]]}}, "values": {"formation_energy_eV_per_atom": -0.276, "energy_above_hull_meV_per_atom": 76, "cohesive_energy_eV_per_atom": 3.13, "band_gap_eV": 0.0, "states_at_fermi_level_per_eV_per_atom": 0.46, "unenhanced_sommerfeld_coefficient_mJ_per_K2_per_mol_of_atoms": 1.08, "density_g_per_cm3": 7.41, "volume_Å3_per_atom": 27.33, "magnetic_order": "none", "formation_energy_with_spin_orbit_eV_per_atom": -0.279, "band_gap_with_spin_orbit_eV": 0.0, "states_at_fermi_level_with_spin_orbit_per_eV_per_atom": 0.45, "dimensions_of_bonding": 2, "is_polar": false, "nearest_neighbours_Å": {"Pd–Te": 2.73, "In–Te": 2.93}, "neighbours": {"Pd": "6 Te (2 at 2.73 and 4 at 2.75 Å) [PdTe₆ octahedron, angles 82 to 98°]", "In": "6 Te (4 at 2.93 and 2 at 2.98 Å) [InTe₆ octahedron, angles 81 to 99°]", "Te1": "1 Pd at 2.73 Å and 2 In at 2.93 Å", "Te2": "2 Pd at 2.75 Å and 1 In at 2.98 Å"}, "lowest_mixture_of_other_formulas": [{"formula": "PdTe2", "space_group": "P-3m1", "share_of_atoms": 0.5, "formation_energy_eV_per_atom": -0.349, "structure_is_from": "the Materials Project"}, {"formula": "In2Te5", "space_group": "I4/m", "share_of_atoms": 0.292, "formation_energy_eV_per_atom": -0.309, "structure_is_by_analogy": true}, {"formula": "In2Te3", "space_group": "Cc", "share_of_atoms": 0.208, "formation_energy_eV_per_atom": -0.42, "structure_is_from": "our own calculations"}], "energy_above_that_mixture_meV_per_atom": 76}, "notes_on_the_results": {"notes": ["Through its 6 Te, Pd shares edges with 2 Pd and 4 In. Through its 6 Te, In shares edges with 4 Pd and 2 In.", "The strongest bonds, judged by their lengths, form layers, and the shortest contact between those is Te–Te at 3.30 Å.", "No lower state came from starting with parallel spins."]}, "run_times": {"relaxation_and_ground_state": ["The learned potential PET-MAD, first guess at the structure, which DFT may not use (6 atoms): 11 s on 4 vCPUs (Intel Xeon).", "r²SCAN+rVV10 single point, 2 runs (6 atoms): 11 s (54 k-points, spin-polarised) and 14 s (225 k-points, light settings) on 4 vCPUs (AMD EPYC).", "r²SCAN+rVV10 single point, 2 runs (6 atoms, 225 k-points, spin-polarised, light settings): 7 s each on 16 vCPUs (AMD EPYC).", "r²SCAN+rVV10 relaxation, 2 runs (6 atoms): 11 s (225 k-points, 7 steps) and 19 s (540 k-points, 6 steps) on 16 vCPUs (AMD EPYC).", "r²SCAN+rVV10 single point with band energies (6 atoms, 288 k-points, bands at 372 k-points): 12 s on 16 vCPUs (AMD EPYC).", "r²SCAN+rVV10 single point with density of states (6 atoms, 135 k-points, 1,080-point k-mesh for the density of states): 11 s on 16 vCPUs (AMD EPYC).", "r²SCAN+rVV10+SOC single point with density of states (6 atoms, 135 k-points, 1,080-point k-mesh for the density of states): 31 s on 16 vCPUs (AMD EPYC).", "Together these used 29 vCPU-minutes."]}}